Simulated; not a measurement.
{"formula": "Y5Sc", "space_group": "P-62m", "property": "magnetic moments under pressure", "method": {"name": "r²SCAN, from cells of slightly less and more volume with the shape and atoms relaxed, at 0 K", "program": "dft", "known_error": "In our tests of r²SCAN on three strongly magnetic metals, the net moment's fall with pressure was within 12% of the measured one in two of them, but three times too small in YFe₂, and in 29 crystals whose d ln m/d ln V was 1 or more, another meta-GGA found no magnetic order in half, and typically differed by a factor of two in the rest."}, "notes": ["The remaining notes are on the crystal's structure and ground state.", "r²SCAN can give a metal moments that are too large, or that the real one lacks, and can choose the wrong order."], "structure": {"cell": {"a": 6.211, "c": 5.779}, "sites": [["Y", "2c", "1/3", "2/3", 0], ["Y", "3g", 0.3235, 0, 0.5], ["Sc", "1a", 0, 0, 0]], "relaxed_in": "r²SCAN", "starting_structure": "a calculated one from the Open Quantum Materials Database"}, "values": {"log_moment_slope_with_log_volume": 0.07, "hydrostatic_bulk_modulus_GPa": 43.5}, "ground_state": {"method": "r²SCAN", "program": "dft", "energy_above_hull_meV_per_atom": 20, "magnetic_order": "ferromagnetic"}, "notes_on_the_results": {"notes": ["With 2% less and more volume (steps of 0.02 in ln V), and the shape and atoms relaxed, in the same magnetic order, the pressure changes by +0.90 and −0.84 GPa, which is a bulk modulus of 43.5 GPa. Each 1% of volume changes a by 0.33% and c by 0.34%.", "The integral of the spin density's size, which is 0.71 μB per atom, changes by −0.20% when squeezed and by +0.09% when stretched, so d ln m/d ln V is 0.07. The net moment changes by −0.009 and +0.004 μB per formula unit."]}, "run_times": {"this_property": ["r²SCAN relaxation in a fixed cell, 5 runs (6 atoms, 576 k-points, spin-polarised): from 16 s (1 step) to 23 s (3 steps) on 16 vCPUs (AMD EPYC), summing to 95 s."]}}